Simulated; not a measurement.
{"formula": "Na2TlNiO4", "space_group": "P2/m", "property": "relaxed structure and formation energy", "method": {"name": "r²SCAN+U (U = 2.4 eV on Ni)", "program": "dft", "known_error": "On oxides and halides with a U in our tests, it missed measured formation enthalpies by 0.03 eV per atom and volumes by 1% on average. Its competing phases and elements may have used any of our builds. Put on one zero, their energies agreed within 0.13 meV per atom in nine of ten, but about one magnetic run in fifty ended in another state."}, "notes": ["A learned potential took the relaxation's first steps, and DFT finished it. No distortion of lower symmetry was looked for, except any that an order of spins or orbitals brings, so the crystal may be unstable against one.", "The values with spin–orbit coupling rest on a further run, with no atom moved and the spins started along c. All the others leave it out.", "The hull is built from a list of measured and predicted phases of these elements, in the same method. Most of those were relaxed by a learned potential and then loosely by DFT, which in a few left the potential's cell as it was.", "The energies of the metals with a U, and of O₂, F₂ and Cl₂, each have a shift that is fitted to measured formation enthalpies.", "A label such as Na1 counts that element's sites, in the structure's order.", "The formation energy is relative to bcc Na, hcp Tl, Ni's fitted energy and O₂'s fitted energy.", "Our list of phases has no other structure of this formula, so none was compared.", "r²SCAN+U can choose the wrong magnetic order, or give one to a crystal that really has none."], "caution": "Some of these results are doubtful; see the notes after them.", "structure": {"cell": {"a": 5.457, "b": 3.222, "c": 5.615, "beta": 108.14}, "sites": [["Na", "1a", 0, 0, 0], ["Na", "1e", 0.5, 0.5, 0], ["Tl", "1f", 0, 0.5, 0.5], ["Ni", "1g", 0.5, 0, 0.5], ["O", "2m", 0.2848, 0, 0.71], ["O", "2n", 0.2805, 0.5, 0.2912]], "relaxed_in": "r²SCAN+U (U = 2.4 eV on Ni)", "before_relaxation": {"source": "a calculated one from the Alexandria database", "space_group": "P2/m", "cell": {"a": 5.699, "b": 3.175, "c": 5.823, "beta": 109.84}, "sites": [["Na", "1a", 0, 0, 0], ["Na", "1e", 0.5, 0.5, 0], ["Tl", "1f", 0, 0.5, 0.5], ["Ni", "1g", 0.5, 0, 0.5], ["O", "2m", 0.2499, 0, 0.7278], ["O", "2n", 0.3012, 0.5, 0.3042]]}}, "values": {"formation_energy_eV_per_atom": -1.231, "energy_above_hull_meV_per_atom": 92, "band_gap_eV": 0.0, "states_at_fermi_level_per_eV_per_atom": 0.03, "unenhanced_sommerfeld_coefficient_mJ_per_K2_per_mol_of_atoms": 0.08, "density_g_per_cm3": 6.6, "volume_Å3_per_atom": 11.73, "magnetic_order": "antiferromagnetic", "kind_of_order_is_decided_in_this_method": false, "net_moment_μB_per_formula_unit": 0.0, "formation_energy_with_spin_orbit_eV_per_atom": -1.221, "band_gap_with_spin_orbit_eV": 0.0, "states_at_fermi_level_with_spin_orbit_per_eV_per_atom": 0.04, "dimensions_of_bonding": 3, "is_polar": false, "nearest_neighbours_Å": {"Ni–O": 1.91, "Tl–O": 2.2, "Na–O": 2.31}, "neighbours": {"Na1": "6 O (4 at 2.46 and 2 at 2.58 Å) [NaO₆ octahedron, angles 82 to 98°]", "Na2": "6 O (2 at 2.31 and 4 at 2.33 Å) [NaO₆ octahedron, angles 76 to 104°]", "Tl": "6 O (2 at 2.20 and 4 at 2.29 Å) [TlO₆ octahedron, angles 79 to 101°]", "Ni": "6 O (2 at 1.91 and 4 at 2.13 Å) [NiO₆ octahedron, uneven bonds, angles 82 to 98°]", "O1": "1 Ni at 1.91 Å, 2 Tl at 2.29 Å and 3 Na (2 at 2.33 and 1 at 2.58 Å)", "O2": "2 Ni at 2.13 Å, 1 Tl at 2.20 Å and 3 Na (1 at 2.31 and 2 at 2.46 Å)"}, "shortest_distances_of_other_pairs_Å": {"Na–Na": 3.17, "Tl–Ni": 3.17, "Tl–Tl": 3.22, "Ni–Ni": 3.22, "Na–Tl": 3.24, "Na–Ni": 3.24}, "lowest_mixture_of_other_formulas": [{"formula": "NaNiO2", "space_group": "C2/m", "share_of_atoms": 0.5, "formation_energy_eV_per_atom": -1.359, "structure_is_from": "the Materials Project"}, {"formula": "NaTlO2", "space_group": "R-3m", "share_of_atoms": 0.5, "formation_energy_eV_per_atom": -1.286, "structure_is_from": "the Materials Project"}], "energy_above_that_mixture_meV_per_atom": 92}, "notes_on_the_results": {"notes": ["The states at the Fermi level are averaged over about 0.1 eV. Its bands overlap so little that this average may be what gives it most of them, so they and the Sommerfeld coefficient are only rough.", "Through its 6 O, Na1 shares edges with 6 Na, 4 Tl and 2 Ni, and corners with 6 Ni. Through its 6 O, Na2 shares edges with 6 Na, 2 Tl and 4 Ni, and corners with 6 Tl. Through its 6 O, Tl shares edges with 6 Na, 2 Tl and 4 Ni, and corners with 6 Na. Through its 6 O, Ni shares edges with 6 Na, 4 Tl and 2 Ni, and corners with 6 Na.", "The magnetic order is undecided, since the lowest states are too close to rank with confidence.", "Occupations of the d shells' natural orbitals, out of 1 for each spin, with U = 2.4 eV on Ni: Ni, majority 1.00 × 3, 0.99, 0.67 and minority 1.00 × 2, 0.99, 0.32, 0.21.", "The electrons with a U may settle in several states, and this is the lowest that a search found in this cell.", "Any gap is under 0.05 eV, as the valence and conduction bands touch or nearly do.", "With spin–orbit coupling it has no gap, as the valence and conduction bands touch. Without it there is none, as they touch.", "The crystal comes out as a metal with its U, which suits insulators: a U favours moments, and an order of charges or orbitals that would open a gap can be missed."]}, "run_times": {"relaxation_and_ground_state": ["The learned potential PET-OMat, first guess at the structure, which DFT may not use (8 atoms): 9 s on 4 vCPUs (AMD EPYC).", "r²SCAN+U single point, 17 runs: from 10 s (16 atoms, 3×3×3 k-mesh, spin-polarised, light settings) to 43 s (8 atoms, 288 k-points, spin-polarised, light settings) on 4 vCPUs (Intel Xeon), summing to 5.7 min.", "r²SCAN+U single point, 14 runs (spin-polarised): from 7 s (16 atoms, 144 k-points, light settings) to 66 s (32 atoms, 256 k-points) on 16 vCPUs, summing to 5.3 min.", "r²SCAN+U search for the lowest filling of the orbitals, 3 runs (spin-polarised, light settings): from 17 s (16 atoms, 16 k-points) to 55 s (8 atoms, 45 k-points) on 4 vCPUs (Intel Xeon), summing to 1.7 min.", "r²SCAN+U relaxation, 3 runs (spin-polarised): from 19 s (16 atoms, 192 k-points, 5 steps) to 69 s (8 atoms, 384 k-points, 11 steps) on 16 vCPUs (Intel Xeon), summing to 2.1 min.", "r²SCAN+U single point with band energies, 2 runs (16 atoms, 8×8×8 k-mesh, spin-polarised): 27 s (bands at 10 k-points) and 1.7 min (bands at 326 k-points) on 16 vCPUs (Intel Xeon).", "r²SCAN+U single point with density of states (16 atoms, 105 k-points, 840-point k-mesh for the density of states, spin-polarised): 26 s on 16 vCPUs (Intel Xeon).", "r²SCAN+U+SOC single point with density of states (16 atoms, 105 k-points, 840-point k-mesh for the density of states): 3.1 min on 16 vCPUs (AMD EPYC).", "r²SCAN+U+SOC single point with band energies (16 atoms, 105 k-points, bands at 12 k-points): 51 s on 16 vCPUs (Intel Xeon).", "Together these used 4.2 vCPU-hours."]}}